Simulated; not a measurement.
{"formula": "AgCuHg2F8", "space_group": "P-1", "property": "effective masses", "method": {"name": "r²SCAN without spin–orbit coupling or phonons, as the bare bands' conductivity masses, averaged over each edge's carriers at 300 K", "program": "The DFT code and BoltzTraP2 26.3.1"}, "notes": ["A carrier's mass is the harmonic mean over directions.", "The distance to the next band is the least at one k-point, among the states within 0.1 eV of the edge.", "A density-of-states mass is that of one band with both spins which would hold as many carriers.", "Spin–orbit coupling on its heavy atoms can change the masses markedly.", "The moments are held in their order, which a real crystal may have lost at 300 K. Another order, even of nearly the same energy, can halve or double a heavy mass.", "Coordinates of k are in the reciprocal axes of the conventional cell.", "The remaining notes are on the crystal's structure and ground state.", "r²SCAN can choose the wrong magnetic order, or give one to a crystal that really has none."], "caution": "Some of these results are doubtful; see the notes after them.", "values": {"electron_mass_mₑ": 3.1, "electron_masses_by_direction_mₑ": {"at 4° from c": 1.7, "at 17° from [1−10]": 3.6, "at 5° from [110]": 10}, "electron_density_of_states_mass_mₑ": 2.2, "effective_density_of_conduction_states_at_300_K_per_cm3": 8.1e+19, "conduction_bottom_at": "zone-boundary point k = (0.5, 0.5, 0.5)", "distance_to_the_next_conduction_band_of_its_spin_eV": 2.85, "distance_to_the_conduction_bottom_of_the_other_spin_eV": 0.98, "hole_mass_mₑ": 7.3, "hole_masses_by_direction_mₑ": {"at 12° from c": 3.4, "at 12° from the normal to the bc plane": 10, "at 4° from b": 48}, "hole_density_of_states_mass_mₑ": 7.0, "effective_density_of_valence_states_at_300_K_per_cm3": 4.6e+20, "valence_top_at": "zone-boundary point k = (0, 0.5, 0)", "distance_to_the_next_valence_band_of_its_spin_eV": 0.05, "distance_to_the_valence_top_of_the_other_spin_eV": 0.14}, "structure": {"cell": {"a": 4.113, "b": 5.443, "c": 7.419, "alpha": 88.56, "beta": 88.9, "gamma": 85.85}, "sites": [["Ag", "1a", 0, 0, 0], ["Cu", "1b", 0, 0, 0.5], ["Hg", "2i", 0.4174, 0.4912, 0.2573], ["F", "2i", 0.096, 0.3454, 0.7459], ["F", "2i", 0.1211, 0.1201, 0.2669], ["F", "2i", 0.362, 0.7676, 0.5062], ["F", "2i", 0.4053, 0.7531, 0.9875]], "relaxed_in": "r²SCAN", "starting_structure": "a calculated one from the Alexandria database"}, "ground_state": {"method": "r²SCAN", "program": "dft", "energy_above_hull_meV_per_atom": 35, "magnetic_order": "ferrimagnetic"}, "notes_on_the_results": {"notes": ["The gap of these bands, 0.82 eV, is well under HSE06's, 2.66, but HSE06 can overstate the gaps of such compounds, so either may be the nearer.", "The remaining notes are on the crystal's structure and ground state.", "Without a U, the gap in r²SCAN of a compound with moments on an open d shell can be several times too narrow."], "on_the_method": {"known_error": "We have no test on magnets or on bands as narrow as its electrons' and holes', whose masses depend strongly on the functional, and whose real carriers often hop as small polarons."}}, "run_times": {"this_property": ["r²SCAN single point with band energies, 5 runs (12 atoms, 240 k-points, spin-polarised): from 27 s (bands at 162 k-points) to 49 s (bands at 320 k-points) on 16 vCPUs (Intel Xeon), summing to 2.9 min.", "BoltzTraP2, band interpolation and Boltzmann transport (12 atoms, 6 bands, 627 irreducible k-points): 11 s on 4 vCPUs (AMD EPYC).", "Together these used 46 vCPU-minutes."]}}